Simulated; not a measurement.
{"formula": "RbCeF5", "space_group": "C2/c", "property": "spin–orbit splittings at the band edges", "method": {"name": "r²SCAN with spin–orbit coupling", "program": "dft", "known_error": "In our tests on 11 semiconductors with no atom heavier than tellurium, r²SCAN's split-off energies were typically 5% under the measured ones (in Carrier and Wei, arXiv:cond-mat/0403409), while its gaps are usually too narrow, and its spin splittings have had only one test against measurement (Sakano et al., arXiv:1205.3005)."}, "notes": ["The bands, and so the gap, were made self-consistent with spin–orbit coupling, with no atom moved.", "The crystal has an inversion, which with time reversal keeps every level twofold, so no band's spins are split.", "Coordinates of k are in the reciprocal axes of the conventional cell.", "The remaining notes are on the crystal's structure and ground state.", "The gap of a halide in r²SCAN is typically 25 to 35% too narrow, by our tests."], "values": {"r²SCAN_gap_without_the_coupling_eV": 2.96, "r²SCAN_gap_with_the_coupling_eV": 2.84, "valence_top_at": "near k = (0.31, 0.06, 0.1)", "conduction_bottom_at": "near k = (0.5, 0.17, 0)", "valence_spin_splitting_meV": 0, "valence_spin_splitting_coefficient_α_eV_Å": 0, "conduction_spin_splitting_meV": 0, "conduction_spin_splitting_coefficient_α_eV_Å": 0}, "structure": {"cell": {"a": 4.51, "b": 16.86, "c": 6.122, "beta": 92.32}, "sites": [["Rb", "4e", 0, 0.1777, 0.25], ["Ce", "4e", 0, 0.4265, 0.25], ["F", "4e", 0, 0.8924, 0.25], ["F", "8f", 0.0166, 0.3287, 0.0259], ["F", "8f", 0.2262, 0.47, 0.589]], "relaxed_in": "r²SCAN", "starting_structure": "a guess, made by putting other elements into another crystal's structure, and relaxing or resizing it with learned potentials"}, "ground_state": {"method": "r²SCAN", "program": "dft", "energy_above_hull_meV_per_atom": 0, "magnetic_order": "none"}, "notes_on_the_results": {"notes": ["Without the coupling, neither edge is a threefold level that lies clear of the other bands, so no split-off energy is given."]}, "run_times": {"this_property": ["r²SCAN+SOC single point with band energies (14 atoms, 40 k-points, with a search for the band edges over many further k-points): 16 s on 16 vCPUs (Intel Xeon)."]}}